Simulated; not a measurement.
{"step": "SiH2Cl2* → SiHCl2* + H*", "covered_by": "PF3*, 5 in the cell, or 4.3 a nm²", "face": "CoSi(100)", "about": "Part of a network of reactions for the thermal atomic layer deposition of CoSi on itself. The slab was cut from the crystal at rev-vdW-DF2's lattice (a = 4.419 Å), and is 7.5 Å thick, with its lowest 50% of atoms held and Co and Si outermost. In rev-vdW-DF2 it had the lowest surface energy, by only 1 to 3%, of 29 endings of 6 low-index faces that aren't polar, each in its smallest cell, at chemical potentials midway between those of the film's equilibria with its two neighbouring solids. In rev-vdW-DF2's tests of this slab with Cl, CO and an adatom, a finer k-mesh than the energies' moved an energy of adsorption by up to 0.008 eV (0.5%), a wider cell (where the site was the same) by 0.005 eV (0.3%), and more held layers by 0.01 eV (0.7%), where the percentages are of those energies' mean size. The clean slab has no moment in rev-vdW-DF2, but r²SCAN+rVV10 has a magnetic state that is 20 meV an atom lower, which isn't used.", "method": "Plane-wave PAW DFT in our DFT code. rev-vdW-DF2 made the structures and vibrations, from starts that learned potentials proposed, and r²SCAN+rVV10, optB88-vdW and RPBE are single points on those structures. optB88-vdW is close kin to rev-vdW-DF2, so their agreement shows little. RPBE has no dispersion, so it binds large fragments too weakly, to the slab and to each other. A star marks what is adsorbed. Energies are electronic, with no zero-point energy unless they say so. PET-MAD ran with D3 dispersion. The slab is Co48Si48, with its lowest 48 atoms held, in a cell of 1.17 nm² by 25 Å, with a dipole correction. Its k-mesh is 2×2 shifted for structures and 3×3 for energies, which are extrapolated from a Gaussian smearing of 0.2 eV. Each energy had a search for lower electronic states. rev-vdW-DF2's also tested for a magnet, and the other methods have spin only where it found one. In a bond or a structure the slab's atoms are marked (s) and the layer's (l), and z is from the slab's highest atom under the layer alone. Atoms count as bonded within 1.22 times the sum of their covalent radii plus 0.1 Å, and hollows of different stacking aren't told apart. Wavenumbers are with the slab held still, so by the reduced mass the stretch of a bond to one of its atoms is too low, by up to about half where that atom is much the lighter. The layer is held still too, so the stretch of a heavy atom's bond to one of its light atoms can be several times too low. The layer's copies are spectators, and whatever the equation names is added to them. Every structure has that same count, which stay whole on the slab but are arranged anew, and its energy is taken against the layer alone, as its own search arranged it, which needn't be the lowest way. What is added can squeeze the spectators into the rest of a small cell, which can cost more than on a wide face at this coverage. Only a metal atom that is added, bare or in a complex, may bond to spectators, and not if one of its ligands is their like. Any other bond to one counts as another species, and so as another step. Whether such a layer would form, or last at a process's temperature, isn't tested here. Each reactant and product is at its lowest found, in a cell of its own with the whole layer. But SiH2Cl2* was sought by landing the free molecule, so a lower form may lie behind a barrier. A path may pass through such a form, and the values still count from the given one.", "the_layer_alone_in_rev-vdW-DF2": {"copies_by_their_bonds": {"P to 1 Co": 5}}, "search": "The learned potential PET-MAD began 18 scans and 40 guesses with the bonds half made, tried tops in 64 further arrangements of the spectators, and refined the lowest. DFT tried 3 of its lowest paths, and a lower one may exist. Moves between sites, of the spectators too, are taken to be faster than the step.", "known_errors": ["Against 15 barriers of small molecules on Ru, Rh, Ir and NiAl, derived from measurements (three are those of functionals that match molecular beams, one of them RPBE), the mean absolute error was 0.41 eV (46% of the mean size) in rev-vdW-DF2, 0.50 (55%) in r²SCAN+rVV10, 0.35 (39%) in optB88-vdW and 0.16 (18%) in RPBE. On average rev-vdW-DF2 put the 7 from the gas 0.56 eV (77%) too low, the 5 splittings on the surface 0.29 eV (31%) too low and the 3 recombinations 0.28 eV (22%) too high. In rev-vdW-DF2, 29 differences between them of over 0.2 eV (0.87 on average) were 58% off, and 86% had the right sign. So rev-vdW-DF2 missed our pass mark (0.2 eV and 25%, with differences under 50% off and 85% right in sign). RPBE met it. Trends between faces are barely tested. No measured case had a halogen, a precursor or a large ligand, or was on Mo or a silicide.", "That check is of clean faces. Among spectators only two values were checked, water's binding among O on Ru and CO's barrier to burning among O on Rh (with 0.44 of a layer, against the measured 0.5), and the mean absolute error was 0.18 eV (20% of the mean size) in rev-vdW-DF2, 0.33 (37%) in r²SCAN+rVV10, 0.18 (21%) in optB88-vdW and 0.27 (30%) in RPBE. These are too few for a pass.", "A lower arrangement may exist. A fragment that is no step's reactant has seldom had such a start.", "Of 161 random states and tops on covered faces, a search twice as long from another seed found one lower by over 0.1 eV for 29 (18%), by 1.12 eV at most, and only a higher one for 25. It found one for 1 of the 2 that had none.", "In 14 random cases with no spin in the narrower cells, VASP's r²SCAN+rVV10 gave the saddles' heights over their two ends within 0.008 eV of this program's on average (1.0% of their mean size), and 0.04 eV at worst."], "outcome": "The top is a saddle that was converged on DFT's forces, with a negative curvature along its mode. DFT relaxations from its two sides gave the structures before and after it. Those could stop at 0.05 eV/Å, so either may be a shelf and no true minimum.", "top_above_the_reactants_eV": {"covered": {"rev-vdW-DF2": 0.15, "r²SCAN+rVV10": 0.1, "optB88-vdW": 0.17, "RPBE": 0.3, "range": "0.20 eV, 111% of their mean size (0.07 eV without RPBE)"}, "clean": {"rev-vdW-DF2": 0.3, "r²SCAN+rVV10": 0.34, "optB88-vdW": 0.33, "RPBE": 0.32}}, "top_above_the_free_molecule_eV": {"covered": {"rev-vdW-DF2": -0.73, "r²SCAN+rVV10": -1.05, "optB88-vdW": -0.73, "RPBE": 0.89, "range": "1.94 eV, 228% of their mean size (0.32 eV without RPBE)", "signs": "differ, but only by RPBE's"}, "clean": {"rev-vdW-DF2": -1.36, "r²SCAN+rVV10": -1.54, "optB88-vdW": -1.28, "RPBE": -0.4}}, "top_above_the_products_eV": {"covered": {"rev-vdW-DF2": 0.26, "r²SCAN+rVV10": 0.2, "optB88-vdW": 0.32, "RPBE": 0.24, "range": "0.12 eV, 47% of their mean size (0.12 eV without RPBE)"}, "clean": {"rev-vdW-DF2": 0.38, "r²SCAN+rVV10": 0.49, "optB88-vdW": 0.26, "RPBE": 0.3}}, "reaction_energy_eV": {"covered": {"rev-vdW-DF2": -0.1, "r²SCAN+rVV10": -0.11, "optB88-vdW": -0.15, "RPBE": 0.06, "range": "0.21 eV, 200% of their mean size (0.05 eV without RPBE)", "signs": "differ, but only by RPBE's"}, "clean": {"rev-vdW-DF2": -0.08, "r²SCAN+rVV10": -0.15, "optB88-vdW": 0.06, "RPBE": 0.02}}, "rise_of_the_top_from_the_clean_face_eV": {"rev-vdW-DF2": 0.63, "r²SCAN+rVV10": 0.49, "optB88-vdW": 0.54, "RPBE": 1.29, "range": "0.80 eV, 108% of their mean size (0.14 eV without RPBE)", "signs": "agree"}, "entrance": "PET-MAD pressed the molecule through the layer onto the slab and lifted it off in several ways, and DFT relaxed only the highest point of the lowest one or two, with the height of its centre held and springs that keep its bonds from stretching far, which can raise it. A point whose layer then moved by over 0.8 Å is passed over, so the easiest way in may be lower. It lay 4.8 Å from the slab, and at -0.19 eV against the free molecule in rev-vdW-DF2. So no clear barrier over the gas was seen, but the potential may hide one further in. The layer moved by up to 0.4 Å in that relaxation, so a point further in may lie higher.", "rates": {"about": "By transition-state theory, at kT/h over the highest in free energy of the top and the two sides, with no tunnelling, diffusion or count of equivalent paths. Where two fragments meet, a constant is per site, and is to be multiplied by both coverages. The adsorbate's atoms vibrate harmonically on a rigid slab, with imaginary modes and those under 50 cm⁻¹ raised to that, which understates the entropy of what is loosely bound. They leave out the layer's own vibrations and the entropy of its arrangements.", "°C": [200, 300, 400], "forward": {"rev-vdW-DF2_zero_point_change_to_the_top_eV": -0.05, "rev-vdW-DF2_prefactor_over_the_top_at_300_°C_per_s": "7.1e+12", "log10_rate_constant_per_s": {"rev-vdW-DF2": [11.7, 12.0, 12.1], "r²SCAN+rVV10": [12.3, 12.5, 12.6], "optB88-vdW": [11.6, 11.8, 12.0], "RPBE": [10.2, 10.7, 11.0], "range": [2.1, 1.8, 1.6], "range_without_RPBE": [0.7, 0.7, 0.6]}}, "backward": {"rev-vdW-DF2_zero_point_change_to_the_top_eV": -0.02, "rev-vdW-DF2_prefactor_over_the_top_at_300_°C_per_s": "5.8e+12", "log10_rate_constant_per_s": {"rev-vdW-DF2": [10.2, 10.6, 11.0], "r²SCAN+rVV10": [10.7, 11.1, 11.4], "optB88-vdW": [9.5, 10.1, 10.5], "RPBE": [10.4, 10.8, 11.1], "range": [1.2, 1.0, 0.9], "range_without_RPBE": [1.2, 1.0, 0.9]}}, "from_the_gas": {"about": "Of an ideal gas that is trapped at every collision, and then either leaves or takes this step, on 15 sites a nm². It assumes a free way to where the path begins, which may be a ready hole in the layer, so the real chance may be orders of magnitude lower.", "collisions_per_site_and_s_at_10_Pa": [8000.0, 7300.0, 6700.0], "log10_chance_per_collision_if_the_way_in_is_free": {"rev-vdW-DF2": [0.0, 0.0, 0.0], "r²SCAN+rVV10": [0.0, 0.0, 0.0], "optB88-vdW": [0.0, 0.0, 0.0], "RPBE": [-13.9, -12.2, -10.9], "range": [13.9, 12.2, 10.9], "range_without_RPBE": [0.0, 0.0, 0.0]}}}, "in_rev-vdW-DF2": {"apart": {"SiH2Cl2*": "Si to 1 Co; H to 1 Co", "SiHCl2*": "Cl to 1 Si; Si to 1 Co", "H*": "H to 1 Co"}, "along_the_path": {"before": {"eV_against_the_top_on_the_structures_mesh": -0.13, "parting_Si2–H3_Å": 1.79, "bonded": "Si to 1 Co; H to 1 Co"}, "top": {"eV_against_the_top_on_the_structures_mesh": 0.0, "parting_Si2–H3_Å": 2.21, "bonded": "Si to 1 Co; H to 1 Co"}, "after": {"eV_against_the_top_on_the_structures_mesh": -0.02, "parting_Si2–H3_Å": 2.47, "bonded": "Si to 1 Co; H to 2 Co"}}, "at_the_top": {"bonds_to_the_slab_Å": {"Si2–Co(s)": [2.23], "H3–Co(s)": [1.53]}, "own_bonds_Å": {"Cl1–Si2": 2.13, "Si2–H4": 1.49, "Si2–Cl5": 2.07}, "bader_charge_e": -0.1, "bader_charges_e": {"Cl1": -0.7, "Si2": 2.1, "H3": -0.17, "H4": -0.61, "Cl5": -0.71}, "work_function_eV": {"the_layer_alone": 5.52, "with_it": 5.69}, "wavenumbers_cm-1": "364i 66 101 113 117 146 204 284 420 450 518 763 826 1769 2179", "to_the_nearest_spectators_Å": ["Cl1–F(l) 2.91", "Cl5–F(l) 2.92", "Si2–F(l) 3.17"], "structure_Å": "Cl1 0.00 0.00 2.72; Si2 2.03 -0.36 2.17; H3 3.62 0.12 0.71; H4 2.31 -1.71 2.73; Cl5 3.07 0.84 3.50; Co(s) 2.30 -0.11 -0.03; F(l) -2.89 -0.19 3.00; F(l) 3.79 3.55 2.68; F(l) 0.40 -2.97 2.94"}}, "notes": ["In RPBE the reactant lies above the free molecule at this structure, so barriers and rates from that state mean little there."], "doubts": ["Some of these results are doubtful; see the notes after them."], "notes_on_the_results": {"doubts": ["In rev-vdW-DF2 1 of 3 starts of SiH2Cl2* on the clean face didn't stay as they were. The lowest of those became SiHCl2* + H*, 0.18 eV above the given state, which may be short-lived.", "On PET-MAD 21 of 112 starts of SiH2Cl2* on the clean face broke up, so it may split as it lands. Its state is only the lowest that stayed whole."]}, "run_times": ["a search for a fragment's layers with the learned potential PET-MAD (132 atoms): 3,594 s on 16 vCPUs (AMD EPYC).", "anneals by molecular dynamics, and relaxations with a learned potential, and not DFT (116 atoms): 90 s on one shared H100.", "relaxations with a learned potential, and not DFT (116 atoms): 2 s on one shared H100.", "rev-vdW-DF2 relaxation of a slab in our DFT code, 4 runs (116 atoms): 132 to 266 s each on 16 vCPUs (AMD EPYC).", "rev-vdW-DF2 single point on a slab in our DFT code, with a search for lower electronic states, 3 runs (116 to 121 atoms): 25 to 815 s each on 16 vCPUs (AMD EPYC).", "a search for a fragment's poses with the learned potential PET-MAD (101 atoms): 979 s on 16 vCPUs (AMD EPYC).", "a search for a step's saddles with the learned potential PET-MAD, 2 runs (101 to 121 atoms): 1,479 to 1,774 s each on 16 vCPUs (AMD EPYC, Intel Xeon).", "a search for a fragment's poses among spectators with the learned potential PET-MAD (121 atoms): 910 s on 16 vCPUs (AMD EPYC).", "rev-vdW-DF2 search for a saddle and its ends in our DFT code, with the learned potential PET-MAD choosing the steps (121 atoms): 856 s on 16 vCPUs (AMD EPYC).", "r²SCAN+rVV10 single point on a slab in our DFT code, with a search for lower electronic states, 2 runs (116 to 121 atoms): 176 to 342 s each on 16 vCPUs (AMD EPYC, Intel Xeon).", "optB88-vdW single point on a slab in our DFT code, with a search for lower electronic states, 2 runs (116 to 121 atoms): 99 to 144 s each on 16 vCPUs (AMD EPYC, Intel Xeon).", "RPBE single point on a slab in our DFT code, with a search for lower electronic states, 2 runs (116 to 121 atoms): 43 to 47 s each on 16 vCPUs (AMD EPYC).", "rev-vdW-DF2 force constants of an adsorbate by finite differences in our DFT code (121 atoms): 1,580 s on 16 vCPUs (Intel Xeon)."]}